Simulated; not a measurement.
{"formula": "CrPdPt3", "space_group": "C2/m", "property": "Bader charges", "method": {"name": "r²SCAN, with Bader's analysis of the density", "program": "our DFT code", "known_error": "In our tests on over 100 crystals, our DFT code's and VASP's mean charges of an element differed by 0.01 e in the median, and by about 0.3 e at most, in perchlorates, where our DFT code's match a calculation with all the electrons."}, "notes": ["Sites are numbered by element in the order of the structure's list, and are given only where an element's atoms differ by 0.05 e or more.", "A Bader charge is not an oxidation state: in a salt it's usually smaller, and in an alloy it also counts how the atoms share the space.", "Our own script averages the atoms' charges, and gives any maximum of the density on a bond between two like atoms of a non-metal or metalloid to those atoms.", "Electrons between the atoms, as in an electride, count as an atom's unless the density has a maximum there.", "The values leave out spin–orbit coupling.", "The remaining notes are on the crystal's structure and ground state.", "r²SCAN puts the magnetic metals Cr, Fe and Co too low in energy beside many of their compounds, so one that has been made can seem unstable, most of all where that element is among its competing phases.", "A non-collinear magnetic order, of which none was calculated, may be lower.", "r²SCAN can give a metal moments that are too large, or that the real one lacks, and can choose the wrong order."], "values": {"mean_charges_e": {"Cr": 1.06, "Pd": 0.05, "Pt": -0.37}, "charges_of_unlike_sites_e": {"Pt1": -0.42, "Pt2": -0.13, "Pt3": -0.57}, "mean_basin_volumes_Å3": {"Cr": 9.8, "Pd": 14.1, "Pt": 16.8}}, "structure": {"cell": {"a": 8.777, "b": 3.89, "c": 8.692, "beta": 89.68}, "sites": [["Cr", "4i", 0.1539, 0, 0.0507], ["Pd", "4i", 0.0476, 0, 0.3446], ["Pt", "4i", 0.2573, 0, 0.7611], ["Pt", "4i", 0.3489, 0, 0.4484], ["Pt", "4i", 0.4424, 0, 0.1419]], "relaxed_in": "r²SCAN", "starting_structure": "a calculated one from the Alexandria database"}, "ground_state": {"method": "r²SCAN", "program": "our DFT code", "energy_above_hull_meV_per_atom": 57, "magnetic_order": "antiferromagnetic"}, "run_times": {"this_property": ["Our DFT code, r²SCAN single point with Bader charges (20 atoms, 320 k-points, spin-polarised): 63 s on 16 vCPUs (AMD EPYC)."]}}